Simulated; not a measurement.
{"formula": "Co2B", "space_group": "I4/mcm", "property": "barrier to an atom's migration", "of": {"atom": "Co", "mechanism": "vacancy", "path": "the easiest"}, "method": {"name": "r²SCAN in a supercell, on paths from nudged elastic bands in the learned potential PET-OMat", "program": "The DFT code, with UPET 0.3.1 and ASE 3.30 for the paths"}, "notes": ["The barrier is the least energy, above the lowest form of one isolated vacancy, at which the hops that were found join into an endless path. The energy to make the vacancy, its binding to other defects, and zero-point motion are left out.", "The supercell has 48 atoms and repeats every 8.2 Å, with the crystal's lattice held. The vacancy is neutral, since the crystal is a metal.", "The potential's own values and the size corrections come from structures that the learned potential PET-OMat relaxed and DFT didn't. The potential was trained on PBE.", "Each energy has its own size correction, for the strain between the defect and its periodic copies, which the potential finds in a cell of 288 atoms.", "For such a defect a potential can be much farther from DFT than for a simple ion in a salt. PET-OMat takes no spins as input, and learned mostly from parallel ones.", "Fixed settings of the search for hops, unless a run says otherwise: BFGS relaxes the defect's forms to 0.015 eV/Å or for 150 steps, whichever comes first. A band starts with 5 to 9 images between its ends, and has springs of 1 eV/Å² and the improved tangent. FIRE moves it to 0.3 eV/Å or for 25 steps, and then, with its top image climbing and looser limits for the others, to 0.04 eV/Å or for 80 steps. A band that passes a resting place is split there. A top image that hasn't settled is then moved on its own, by BFGS. A hop is given up if its ends relax to other places, if over 0.12 eV/Å is left on its top image, or if an atom jumps over 2.2 Å between images. In a larger cell BFGS relaxes each form and saddle to 0.01 eV/Å or for 110 steps, with a saddle kept from moving along its band. Any band still running 120 minutes into the search is stopped, and so is any relaxation at 180 minutes.", "Fixed settings of DFT's correction of a hop: it takes up to 10 quasi-Newton steps, which start from the potential's force constants and move no atom over 0.2 Å. They end once the next is predicted to change the energy by under 0.02 eV, or 0.06 after the last that is allowed, and that change is added. A saddle whose first forces reach 0.15 eV/Å (rms) is also tested by a step off it, if any step is left.", "The remaining notes are on the crystal's structure and ground state.", "r²SCAN puts the magnetic metals Cr, Fe and Co too low in energy beside many of their compounds, so one that has been made can seem unstable, most of all where that element is among its competing phases.", "r²SCAN can give a metal moments that are too large, or that the real one lacks, and can choose the wrong order."], "caution": "Some of these results are doubtful; see the notes after them.", "values": {"barrier_eV": 1.55, "path_crosses_the_crystal": "in the (1 −1 0) plane", "hops_calculated_in_DFT": [{"between": "two Co sites", "length_Å": 2.41, "saddle_above_the_lowest_form_eV": 1.55}, {"between": "two Co sites", "length_Å": 2.59, "direction": "in the ab plane", "saddle_above_the_lowest_form_eV": 1.84}], "neighbours_of_the_moving_atom": {"at_the_limiting_saddle": "2 B at 1.96 Å and 4 Co at 2.39 Å", "nearest_other_atom_there": "B at 2.61 Å", "nearest_B_there_had_they_not_moved": "1.74 Å", "nearest_B_when_it_is_on_its_lattice_site": "4 at 2.12 Å"}, "size_correction_in_the_barrier_eV": -0.1, "by_the_learned_potential_alone": {"barrier_eV": 1.6, "energies_along_the_limiting_hop_without_size_correction_eV": [0.0, 0.38, 1.19, 1.7, 1.1, 0.34, 0.01], "limiting_hop_bows_by_Å": 0.0}}, "structure": {"cell": {"a": 4.92, "c": 4.26}, "sites": [["Co", "8h", 0.1688, 0.6688, 0], ["B", "4a", 0, 0, 0.25]], "relaxed_in": "r²SCAN", "starting_structure": "a measured one from the Crystallography Open Database"}, "ground_state": {"method": "r²SCAN", "program": "dft", "energy_above_hull_meV_per_atom": 9, "magnetic_order": "ferromagnetic"}, "notes_on_the_results": {"notes": ["The path that was followed crosses the crystal along c. With other hops, which only the potential followed here and puts no higher than the limiting one, a path crosses the crystal in the (1 −1 0) plane.", "The supercell's net moment is 40.9 μB with the vacancy at rest, and 41.2 at the saddle, where the moving Co has 1.8. Each was started from one pattern of spins, and other states of the spins or orbitals, which weren't searched, could shift the barrier.", "On the potential's vacancy and saddle, r²SCAN found forces of 0.15 eV/Å (rms). Relaxing them in r²SCAN moved atoms by up to 0.08 Å. That took 1 step for the vacancy and 1 step for the saddle.", "Joining hops into one network in all three directions takes 1.84 eV, by a calculation that rests partly on structures which only the potential relaxed.", "In the supercell the potential has 1.70 eV for the saddle that limits its own easiest path, and on the same structures, with no atom moved, a second potential, MACE-MPA-0, has 1.55 eV.", "The search follows a limited number of forms and hops, and can miss a lower path. Of 5 candidate hops, 3 were followed to a saddle."]}, "run_times": {"this_property": ["The learned potential PET-OMat, relaxations and nudged elastic bands for a vacancy's hops (47 atoms, at least 3 paths, minima and saddles relaxed again with 287 atoms): 1.8 min on 16 vCPUs (AMD EPYC).", "The learned potential PET-OMat, finite-difference Hessian to precondition DFT's steps, 3 runs (47 atoms): 20 to 31 s each on 4 vCPUs, summing to 72 s.", "r²SCAN single point, 5 runs (47 atoms, 5×5×5 k-mesh, spin-polarised): 3.0 to 55 min each on 16 vCPUs, summing to 75 min.", "r²SCAN single point, 2 runs (47 atoms, 5×5×5 k-mesh, spin-polarised): 22 to 26 min each on 32 vCPUs (Intel Xeon).", "Together these used 46 vCPU-hours."]}}